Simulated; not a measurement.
{"formula": "Y6ZnSi2", "space_group": "Immm", "property": "relaxed structure and formation energy", "method": {"name": "r²SCAN", "program": "dft", "known_error": "On alloys and other crystals with few anions or none in our tests, it missed measured formation enthalpies by 0.05 eV per atom and volumes by 1.5% on average. Its competing phases and elements may have used any of our builds. Put on one zero, their energies agreed within 0.13 meV per atom in nine of ten, but about one magnetic run in fifty ended in another state."}, "notes": ["A learned potential took the relaxation's first steps, and DFT finished it. No distortion of lower symmetry was looked for, except any that an order of spins or orbitals brings, so the crystal may be unstable against one.", "The hull is built from a list of measured and predicted phases of these elements, in the same method. Most of those were relaxed by a learned potential and then loosely by DFT, which in a few left the potential's cell as it was.", "In our tests the cohesive energies of 22 transition metals missed by 0.4 eV per atom on average, and a compound carries its elements' errors in proportion.", "The states at the Fermi level are averaged over about 0.1 eV.", "A label such as Y1 counts that element's sites, in the structure's order.", "The formation energy is relative to hcp Y (ferromagnetic in r²SCAN, unlike the real metal; the moments lower that metal by about 40 meV per Y atom), hcp Zn and diamond Si.", "Our list of phases has no other structure of this formula, so none was compared."], "values": {"formation_energy_eV_per_atom": -0.532, "energy_above_hull_meV_per_atom": 24, "cohesive_energy_eV_per_atom": 4.48, "band_gap_eV": 0.0, "states_at_fermi_level_per_eV_per_atom": 0.54, "unenhanced_sommerfeld_coefficient_mJ_per_K2_per_mol_of_atoms": 1.27, "density_g_per_cm3": 4.67, "volume_Å3_per_atom": 25.9, "magnetic_order": "none", "dimensions_of_bonding": 3, "is_polar": false, "nearest_neighbours_Å": {"Si–Si": 2.38, "Y–Si": 2.87, "Y–Zn": 3.06}, "neighbours": {"Y1": "3 Si (1 at 2.87 and 2 at 2.99 Å), 1 Zn at 3.37 Å and 9 Y at 3.49 to 3.72 Å", "Y2": "2 Si at 2.95 and 3.23 Å, 2 Zn at 3.14 Å and 9 Y at 3.49 to 3.69 Å", "Y3": "3 Si (2 at 3.04 and 1 at 3.05 Å), 2 Zn at 3.06 and 3.83 Å and 9 Y at 3.35 to 3.72 Å", "Zn1": "8 Y (4 at 3.06 and 4 at 3.14 Å)", "Zn2": "12 Y (4 at 3.14, 4 at 3.37 and 4 at 3.83 Å) [distorted icosahedron]", "Si1": "1 Si at 2.85 Å and 8 Y (2 at 2.95, 4 at 2.99 and 2 at 3.05 Å)", "Si2": "1 Si at 2.38 Å and 8 Y (2 at 2.87, 4 at 3.04 and 2 at 3.23 Å)"}, "shortest_distances_of_other_pairs_Å": {"Zn–Si": 3.35}, "lowest_mixture_of_other_formulas": [{"formula": "Y5Si3", "space_group": "P6_3/mcm", "share_of_atoms": 0.593, "formation_energy_eV_per_atom": -0.784, "structure_is_from": "the Materials Project"}, {"formula": "Y2Zn", "space_group": "Pnma", "share_of_atoms": 0.333, "formation_energy_eV_per_atom": -0.273, "structure_is_from": "OQMD"}, {"formula": "Y", "share_of_atoms": 0.074}], "energy_above_that_mixture_meV_per_atom": 24}, "structure": {"cell": {"a": 9.551, "b": 9.601, "c": 10.17}, "sites": [["Y", "8l", 0, 0.2985, 0.3248], ["Y", "8m", 0.1931, 0, 0.2498], ["Y", "8n", 0.1755, 0.2661, 0], ["Zn", "2a", 0, 0, 0], ["Zn", "2c", 0.5, 0.5, 0], ["Si", "4e", 0.3509, 0, 0], ["Si", "4j", 0.5, 0, 0.383]], "relaxed_in": "r²SCAN", "before_relaxation": {"source": "a guess, made by putting other elements into a known structure and scaling its cell", "space_group": "Immm", "cell": {"a": 9.539, "b": 9.546, "c": 10.238}, "sites": [["Y", "8l", 0, 0.2989, 0.3218], ["Y", "8m", 0.2001, 0, 0.2457], ["Y", "8n", 0.1809, 0.2743, 0], ["Zn", "2a", 0, 0, 0], ["Zn", "2c", 0.5, 0.5, 0], ["Si", "4e", 0.3568, 0, 0], ["Si", "4j", 0.5, 0, 0.3835]]}}, "notes_on_the_results": {"notes": ["No lower state came from starting with parallel or opposed spins."]}, "run_times": {"relaxation_and_ground_state": ["The learned potential PET-MAD, first guess at the structure, which DFT may not use (18 atoms): 17 s on 4 vCPUs (AMD EPYC).", "r²SCAN single point, 2 runs (18 atoms): 16 s (96 k-points, light settings) and 40 s (3×3×3 k-mesh, spin-polarised) on 4 vCPUs (AMD EPYC).", "r²SCAN single point, 10 runs (18 atoms): from 11 s (192 k-points) to 63 s (96 k-points, spin-polarised, light settings) on 16 vCPUs (AMD EPYC), summing to 4.0 min.", "r²SCAN relaxation (18 atoms, 96 k-points, 7 steps): 57 s on 16 vCPUs (Intel Xeon).", "r²SCAN single point with band energies (18 atoms, 96 k-points, bands at 107 k-points): 75 s on 16 vCPUs (Intel Xeon).", "Together these used 1.7 vCPU-hours."]}}